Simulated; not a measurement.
{"formula": "VSe2", "space_group": "P-6m2", "property": "one free layer's structure and bands, and the energy to peel it off the crystal", "method": {"name": "r²SCAN+rVV10, with HSE06 for the gap that is marked so", "program": "dft", "known_error": "Layers with moments or a Hubbard U are all but untested against measurement, and in our tests of r²SCAN+rVV10 on others its exfoliation energies lay within the wide scatter of measurements for three crystals and 35% under the one measurement for a fourth, the gaps of 11 monolayers were on average a fifth narrower than tunnelling spectra give on a substrate (which itself narrows them), and the ionisation energies of three dichalcogenides were within 0.15 eV of the usual values on a substrate, so that with the narrow gaps their affinities came out 0.4 to 0.6 eV too large, while wide-gap BN's ionisation energy was 1.5 eV too small. Those tests were all without HSE06."}, "notes": ["The layer's values leave out spin–orbit coupling.", "The shortest contact between the crystal's layers is Se–Se.", "The layer was relaxed with about 14 Å of vacuum between its images, keeping its symmetry, and wasn't tested for distortions or unstable vibrations. Its cell is converged to about 0.3% by its stress, with any steps made between relaxations in fixed cells.", "The space group and the ground state are the bulk crystal's, as are the sizes of the errors in the later notes, though their warnings about the method hold for the layer too.", "The remaining notes are on the crystal's structure and ground state.", "r²SCAN+rVV10 can choose the wrong magnetic order, or give one to a crystal that really has none."], "caution": "Some of these results are doubtful; see the notes after them.", "values": {"exfoliation_energy_meV_per_Å2": 21.5, "exfoliation_energy_meV_per_atom": 69, "layer_band_gap_eV": 0.65, "layer_gap_is_direct": true, "layer_valence_top_at": "K", "layer_conduction_bottom_at": "K", "layer_band_gap_hse06_eV": 0.89, "layer_ionisation_energy_eV": 5.92, "layer_electron_affinity_eV": 5.28, "layer_magnetic_order": "ferromagnetic", "layer_net_moment_μB_per_formula_unit": 1.0, "layer_thickness_between_outermost_nuclei_Å": 3.17, "layer_strain_when_freed_percent": -0.2, "layer_spacing_in_the_crystal_Å": 6.39, "shortest_contact_between_layers_Å": 3.75}, "structure": {"free_layer": {"layer_group_in_its_standard_setting": "p-6m2", "cell": {"a": 3.331, "b": 3.331, "gamma": 120.0}, "columns": ["element", "x", "y", "height_Å", "moment_within_its_sphere_μB"], "atoms": [["V", 0.0, 0.0, 0.0, 1.05], ["Se", 0.6667, 0.3333, -1.583, -0.1], ["Se", 0.6667, 0.3333, 1.583, -0.1]], "relaxed_in": "r²SCAN+rVV10"}, "bulk_crystal": {"cell": {"a": 3.337, "c": 25.548}, "sites": [["V", "1a", 0, 0, 0], ["V", "1d", "1/3", "2/3", 0.5], ["V", "2g", 0, 0, 0.2498], ["Se", "2g", 0, 0, 0.4381], ["Se", "2h", "1/3", "2/3", 0.0619], ["Se", "2i", "2/3", "1/3", 0.188], ["Se", "2i", "2/3", "1/3", 0.3118]], "relaxed_in": "r²SCAN+rVV10", "starting_structure": "a guess, made by putting other elements into another crystal's structure, and relaxing or resizing it with learned potentials"}}, "ground_state": {"method": "r²SCAN+rVV10", "program": "dft", "energy_above_hull_meV_per_atom": 6, "magnetic_order": "ferrimagnetic", "kind_of_order_is_decided_in_this_method": false}, "notes_on_the_results": {"notes": ["Those differ slightly, which adds to the error of any difference between the runs, and can by itself fail a check.", "Where the edges lie is less sure than the gap, since other valleys may come close.", "In HSE06, by the DFT code, at the same positions and without spin–orbit coupling, the layer's gap is 0.89 eV. The crystal's gap in HSE06 is 0.63 eV.", "The free layer keeps the order of spins that it has within the crystal, though the crystal as a whole is ferrimagnetic, and no other was tried.", "The remaining notes are on the crystal's structure and ground state.", "The crystal's relaxation moved far from the starting structure.", "The magnetic order is undecided, since the lowest states are too close to rank with confidence. Its opposed V moments are equal, as in an antiferromagnet, and it counts as ferrimagnetic only because no symmetry relates their sites.", "Calculated moments can open a gap as narrow as this crystal's in one that is really a metal, as r²SCAN's do in TaSe₂, though a real gap may also be wider."]}, "run_times": {"this_property": ["r²SCAN+rVV10 single point, 5 runs (spin-polarised): from 9 s (3 atoms, 81 k-points, cell with vacuum) to 29 s (12 atoms, 162 k-points) on 4 vCPUs, summing to 68 s.", "r²SCAN+rVV10 single point, 4 runs (12 atoms, 162 k-points, spin-polarised): 13 to 32 s each on 16 vCPUs (AMD EPYC), summing to 96 s.", "r²SCAN+rVV10 relaxation in a fixed cell, 9 runs (3 atoms, 81 k-points, spin-polarised, cell with vacuum): from 8 s (2 steps) to 10 s (3 steps) on 4 vCPUs (Intel Xeon), summing to 84 s.", "r²SCAN+rVV10 single point with band energies, 3 runs (3 atoms, 100 k-points, spin-polarised, cell with vacuum): from 15 s (bands at 24 k-points) to 19 s (bands at 98 k-points) on 4 vCPUs, summing to 51 s.", "HSE06 single point with band energies, 5 runs (spin-polarised): from 26 s (3 atoms, 98 k-points, bands at 4 k-points, cell with vacuum) to 1.7 min (12 atoms, 36 k-points, bands at 2 k-points) on 16 vCPUs (AMD EPYC), summing to 5.2 min.", "PBEsol+U single point, 2 runs (25 k-points, spin-polarised): 3 s (3 atoms, cell with vacuum) and 2.0 min (12 atoms) on 4 vCPUs.", "PBEsol+U search for the lowest filling of the orbitals, 2 runs (25 k-points, spin-polarised, light settings): 26 s (3 atoms, cell with vacuum) and 5.0 min (12 atoms) on 4 vCPUs (AMD EPYC).", "PBEsol+U single point, 2 runs (25 k-points, spin-polarised): 7 s (3 atoms, cell with vacuum) and 13 s (12 atoms) on 4 vCPUs (AMD EPYC).", "PBEsol+U single point, with its SCF unconverged (12 atoms, 25 k-points, spin-polarised): 65 s on 4 vCPUs (AMD EPYC).", "Together these used 2.6 vCPU-hours."]}}